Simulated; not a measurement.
{"formula": "RbI", "space_group": "Fm-3m", "property": "a first look at the mean thermal expansion and, from orthorhombic up, each axis's", "method": {"name": "quasi-harmonic phonons in a learned potential, starting from the crystal as relaxed in r²SCAN+rVV10", "program": "the learned potential PET-OMAD", "settings": {"potential": "PET-OMAD"}, "run_in": "PET-OMAD", "by_quantity": ["bulk modulus: PET-OMAD, Reuss's bound at 300 K, on a structure that the potential relaxed and DFT didn't", "Grüneisen parameter, linear thermal expansion: PET-OMAD, quasi-harmonic to first order, on a structure that the potential relaxed and DFT didn't, at 300 K", "heat capacity: PET-OMAD, quasi-harmonic to first order, at constant pressure, on a structure that the potential relaxed and DFT didn't, at 300 K"], "in_general": "The potential, not DFT, relaxes the crystal, whose phonons are calculated with it pulled and pushed. Grüneisen's relation gives the expansion, at the volume of 0 K. A potential's phonons can change erratically with strain. Which axis expands most is often wrong. The potential gives the forces and stresses. Our own scripts relax the crystal and take its compliance and force constants by finite differences, phonopy interpolates those, and the scripts sum over the modes.", "caveats": ["This first-order formula was chosen here over the full quasi-harmonic one because it matched measured expansions better, and this crystal may have been among those compared."]}, "structure": {"cell": {"a": 7.303}, "sites": [["Rb", "4a", 0, 0, 0], ["I", "4b", 0.5, 0.5, 0.5]], "relaxed_in": "r²SCAN+rVV10", "starting_structure": "a measured one from the Crystallography Open Database"}, "values": {"mean_linear_thermal_expansion_at_300_K_by_a_learned_potential_in_10⁻⁶/K": 49.8, "mean_linear_thermal_expansion_from_300_to_1000_K_by_a_learned_potential_in_10⁻⁶/K": null, "mean_Grüneisen_parameter_at_300_K_by_a_learned_potential": 1.78, "thermal_pressure_coefficient_at_300_K_by_a_learned_potential_in_MPa/K": 1.5, "Reuss_bulk_modulus_at_300_K_by_a_learned_potential_in_GPa": "8.3 (and 10.3 at 0 K without vibrations)", "heat_capacity_at_constant_pressure_at_300_K_by_a_learned_potential_in_J/(K·mol_of_atoms)": 26.8, "thermal_expansion_along_a_at_300_K_by_a_learned_potential_in_10⁻⁶/K": 49.8, "thermal_expansion_along_b_at_300_K_by_a_learned_potential_in_10⁻⁶/K": 49.8, "thermal_expansion_along_c_at_300_K_by_a_learned_potential_in_10⁻⁶/K": 49.8}, "notes_on_the_results": {"notes": ["Thermal expansion, quasi-harmonic to first order, in the learned potential PET-OMAD, which learned PBEsol. The potential itself relaxed the crystal, to 48.69 Å³ per atom, and every value here is for that structure, which DFT didn't relax. The phonons are on a dense mesh, with the crystal pulled and pushed a little. It leaves out electrons, spins, defects, melting and other changes of phase, and any anharmonicity beyond the modes' shift with strain.", "At 300 K the mean linear coefficient is 49.8 × 10⁻⁶/K. The mean coefficient is 47.0 at 100 K and 49.4 at 200 K. By 400 K its mean length has changed by over 1.7%, beyond which this first-order theory isn't trusted. At face value, and if the crystal stays solid, it gives an average of 50.1 from 300 to 1000 K, which isn't counted as a result. The modes and the stiffness are kept as at 0 K, so a real crystal's coefficient usually rises further when hot.", "At 300 K the coefficient is the mean Grüneisen parameter, 1.78, times the heat capacity, 0.84 J/(K cm³), over three times the bulk modulus, 10.0 GPa by Reuss's bound, all at the volume that zero-point motion gives at 0 K. The first two multiply to the thermal pressure coefficient, by which the pressure rises at fixed volume: 1.50 MPa/K.", "The lowest third of the modes, at 32 cm⁻¹ on average and with 65% of their kinetic energy on I, have a Grüneisen parameter of 0.66, and add 6.2 × 10⁻⁶/K to the mean coefficient. For the middle third (56 cm⁻¹, 55% on I) those are 2.24 and 20.9, and for the highest (73 cm⁻¹, 70% on Rb) 2.45 and 22.8.", "Zero-point motion changes the static crystal's volume by +0.66%, and warming to 300 K by a further +3.97%. That takes the bulk modulus from the static crystal's 10.3 GPa to 8.3. The heat capacity at 300 K is 24.8 J/(K·mol of atoms) at constant volume, and 26.8 at constant pressure."]}, "run_times": {"this_calculation": ["The learned potential PET-OMAD, relaxation (2 atoms): 7 s on 4 vCPUs (AMD EPYC).", "The learned potential PET-OMAD, relaxation, and quasi-harmonic phonons in supercells (2-atom unit cell): 17 s on 4 vCPUs (AMD EPYC).", "Together these used 96 vCPU-seconds."]}}